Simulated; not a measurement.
{"formula": "LaScSb", "space_group": "I4/mmm", "property": "a calculation that gave no result", "of": {"calculation": "the vibrations' shifts with pressure"}, "method": {"name": "the vibrations' shifts with pressure, for the crystal as relaxed in r²SCAN+rVV10", "program": "dft"}, "notes": ["The remaining notes are on the crystal's structure and ground state.", "r²SCAN+rVV10 can give a metal moments that are too large, or that the real one lacks, and can choose the wrong order."], "caution": "The crystal's structure or ground state is in some doubt; see the notes after the results.", "structure": {"cell": {"a": 4.483, "c": 17.101}, "sites": [["La", "4e", 0, 0, 0.1767], ["Sc", "4c", 0, 0.5, 0], ["Sb", "4e", 0, 0, 0.3778]], "relaxed_in": "r²SCAN+rVV10", "starting_structure": "a calculated one from the Materials Project"}, "ground_state": {"method": "r²SCAN+rVV10", "program": "dft", "energy_above_hull_meV_per_atom": 0, "magnetic_order": "ferromagnetic"}, "notes_on_the_results": {"notes": ["The force constants of the relaxed, squeezed and stretched cells couldn't all be had. The electrons settled in another magnetic state.", "The remaining notes are on the crystal's structure and ground state.", "Learned potentials relaxed some other structures of this formula and put them higher, and DFT didn't calculate them, so one may still be lower.", "Spin–orbit coupling takes the ground state's density of states at the Fermi level from 0.70 to 1.00 per eV per atom. So large a change may come from a sharp peak, and is then unreliable."]}, "run_times": {"this_calculation": ["r²SCAN+rVV10 relaxation in a fixed cell, 5 runs (6 atoms, 512 k-points, spin-polarised): from 14 s (2 steps) to 19 s (3 steps) on 16 vCPUs (AMD EPYC), summing to 85 s.", "r²SCAN+rVV10 finite-difference Γ-point phonons with their ground state (6 atoms, 512 k-points, spin-polarised): 8.4 min on 16 vCPUs (AMD EPYC).", "Together these used 2.6 vCPU-hours."]}}